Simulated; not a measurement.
{"formula": "InGa2N3", "space_group": "Cmc2_1", "property": "second-order optical susceptibility", "method": {"name": "r²SCAN perturbation theory to third order, for the electrons at low frequency with the ions held", "program": "The DFT code for the response for the crystal's structure, with our own scripts for the figures over directions", "known_error": "In our tests on CdTe, ZnGeP₂, GaAs and ZnO, whose gaps in r²SCAN are under 1.5 eV, the largest entries were 1.2, 1.2, 1.35 and 3.2 times those measured with infrared light (ZnO's by Zu et al., arXiv:2304.14532), and a smaller entry was far rougher."}, "notes": ["The response has local fields but no excitons, and keeps r²SCAN's own gap, which is about 1.4 eV on its k-mesh, though a mesh can miss the band edges.", "d is half of χ⁽²⁾, in Voigt's notation with x, y and z along a, b and c. Symmetry, and Kleinman's at low frequency, gives the entries that aren't listed, and all change sign in the inverted crystal.", "A powder's d is Kurtz and Perry's root mean square over orientations, which ignores phase matching. The largest d is a size, without its sign.", "The remaining notes are on the crystal's structure and ground state.", "The gap in r²SCAN is typically 20 to 30% too narrow, by our tests."], "values": {"powder_d_pm_per_V": 1.65, "largest_d_with_pump_and_harmonic_polarised_alike_pm_per_V": 2.9, "light_polarised_for_that_d": "at θ = 56° from z and φ = 90° from x", "d_pm_per_V": {"d32": 2.62, "d33": -0.71, "d31": -0.44}, "refractive_indices_for_light_polarised": {"along a": 2.465, "along b": 2.466, "along c": 2.495}, "miller_ratio_pm_per_V": 0.012}, "structure": {"cell": {"a": 9.919, "b": 5.72, "c": 5.335}, "sites": [["In", "4a", 0, 0.1751, 0], ["Ga", "8b", 0.1705, 0.3366, 0.4968], ["N", "4a", 0, 0.1926, 0.5935], ["N", "8b", 0.1804, 0.3467, 0.1304]], "relaxed_in": "r²SCAN", "starting_structure": "a calculated one from the Materials Project"}, "ground_state": {"method": "r²SCAN", "program": "dft", "energy_above_hull_meV_per_atom": 12, "magnetic_order": "none"}, "notes_on_the_results": {"notes": ["Miller's ratio is the powder's d over the cube of the mean linear susceptibility. The run bounds its own numerical error at 0.02 pm/V in an entry of d, which leaves out the errors of the cutoff and the PAW data.", "The structure was relaxed with older ones."]}, "run_times": {"this_property": ["r²SCAN DFPT Raman tensors and χ⁽²⁾ with their ground state (12 atoms, 80 k-points, further k-points of its own for the field's response): 4.5 min on 16 vCPUs (Intel Xeon)."]}}